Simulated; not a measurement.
{"step": "CH3CH* → CH3* + CH*", "face": "NiSi(111)", "about": "Part of a network of reactions for the thermal atomic layer deposition of NiSi on itself. The slab was cut from the crystal at rev-vdW-DF2's lattice (a = 5.156, b = 3.364, c = 5.600 Å), and is 8.2 Å thick, with its lowest 57% of atoms held and Ni and Si outermost. In rev-vdW-DF2 it had the lowest surface energy, by only 1 to 3%, of 39 endings of 9 low-index faces that aren't polar, each in its smallest cell, at chemical potentials midway between those of the film's equilibria with its two neighbouring solids. In rev-vdW-DF2's tests of this slab with Cl, CO and an adatom, a finer k-mesh than the energies' moved an energy of adsorption by up to 0.01 eV (0.8%), a wider cell (where the site was the same) by 0.009 eV (0.7%), and more held layers by 0.03 eV (2.3%), where the percentages are of those energies' mean size.", "method": "Plane-wave PAW DFT in our DFT code. rev-vdW-DF2 made the structures and vibrations, from starts that learned potentials proposed, and r²SCAN+rVV10, optB88-vdW and RPBE are single points on those structures. optB88-vdW is close kin to rev-vdW-DF2, so their agreement shows little, and RPBE has no dispersion, so it binds large fragments too weakly. A star marks what is adsorbed. Each fragment is alone in its cell on a clean face, where a film that grows is crowded and rough. Energies are electronic, with no zero-point energy unless they say so. The slab is Ni42Si48, with its lowest 51 atoms held, in a cell of 1.16 nm² by 25 Å, with a dipole correction. Its k-mesh is 2×2 shifted for structures and 3×3 shifted for energies, which are extrapolated from a Gaussian smearing of 0.2 eV. Each energy had a search for lower electronic states. rev-vdW-DF2's also tested for a magnet, and the other methods have spin only where it found one. Wavenumbers are with the slab held still, so by the reduced mass the stretch of a bond to one of its atoms is too low, by up to about half where that atom is much the lighter. Reactants and products are each at their lowest found, and apart, from runs that aren't among those timed here. Atoms count as bonded within 1.22 times the sum of their covalent radii plus 0.1 Å, and hollows of different stacking aren't told apart.", "search": "The learned potential PET-MAD began 18 scans and 40 guesses with the bonds half made, and refined the lowest, which it also tried at 24 other places. Another learned potential climbed from 32 copies of the lowest tops. DFT tried 3 of the lowest paths, and a lower one may exist. Moves between sites and conformers are taken to be faster than the step. One calculator jumped between all these structures, which is the likely cause of any warning on its trajectory's energy.", "known_errors": ["Against 15 barriers of small molecules on Ru, Rh, Ir and NiAl, derived from measurements (three are those of functionals that match molecular beams, one of them RPBE), the mean absolute error was 0.41 eV (46% of the mean size) in rev-vdW-DF2, 0.50 (55%) in r²SCAN+rVV10, 0.35 (39%) in optB88-vdW and 0.16 (18%) in RPBE. On average rev-vdW-DF2 put the 7 from the gas 0.56 eV (77%) too low, the 5 splittings on the surface 0.29 eV (31%) too low and the 3 recombinations 0.28 eV (22%) too high. In rev-vdW-DF2, 29 differences between them of over 0.2 eV (0.87 on average) were 58% off, and 86% had the right sign. So rev-vdW-DF2 missed our pass mark (0.2 eV and 25%, with differences under 50% off and 85% right in sign). RPBE met it. Trends between faces are barely tested. No measured case had a halogen, a precursor or a large ligand, or was on Mo or a silicide.", "A random 162 steps were searched again on PET-MAD alone, about three times as hard and from another seed. In rev-vdW-DF2 its top was over 0.1 eV lower (about 14% of a typical barrier) in 24, and that much higher in 11. Only 10 of the lower ones were converged saddles that lead to the products, and those were at most 0.5 eV lower.", "As a test of the program alone, VASP made r²SCAN+rVV10 single points on the same structures for 1099 steps of smaller fragments without spin. Its barriers differed from our DFT code's by a mean 0.004 eV (0.6% of their mean size), and by at most 0.03."], "outcome": "The top is a saddle that was converged on DFT's forces, with a negative curvature along its mode. DFT relaxations from its two sides gave the structures before and after it. Those could stop at 0.05 eV/Å, so either may be a shelf and no true minimum.", "top_above_the_reactants_eV": {"rev-vdW-DF2": 1.95, "r²SCAN+rVV10": 2.0, "optB88-vdW": 1.99, "RPBE": 2.05, "range": "0.10 eV, 5% of their mean size (0.05 eV without RPBE)"}, "reaction_energy_eV": {"rev-vdW-DF2": -0.42, "r²SCAN+rVV10": -0.55, "optB88-vdW": -0.41, "RPBE": -0.43, "range": "0.14 eV, 31% of their mean size (0.14 eV without RPBE)", "signs": "agree"}, "rates": {"about": "By transition-state theory, at kT/h over the highest in free energy of the top and the two sides, with no tunnelling, diffusion or count of equivalent paths. Where two fragments meet, a constant is per site, and is to be multiplied by both coverages. The adsorbate's atoms vibrate harmonically on a rigid slab, with imaginary modes and those under 50 cm⁻¹ raised to that, which understates the entropy of what is loosely bound.", "°C": [200, 300, 400], "forward": {"rev-vdW-DF2_zero_point_change_to_the_top_eV": -0.08, "rev-vdW-DF2_prefactor_over_the_top_at_300_°C_per_s": "4.8e+12", "log10_rate_constant_per_s": {"rev-vdW-DF2": [-7.3, -3.8, -1.3], "r²SCAN+rVV10": [-7.9, -4.2, -1.7], "optB88-vdW": [-7.8, -4.2, -1.6], "RPBE": [-8.4, -4.7, -2.1], "range": [1.1, 0.9, 0.8], "range_without_RPBE": [0.6, 0.4, 0.4]}}, "backward": {"rev-vdW-DF2_zero_point_change_to_the_top_eV": 0.01, "rev-vdW-DF2_prefactor_over_the_top_at_300_°C_per_s": "1.6e+12", "log10_rate_constant_per_s": {"rev-vdW-DF2": [-13.1, -8.7, -5.6], "r²SCAN+rVV10": [-15.1, -10.3, -7.0], "optB88-vdW": [-13.5, -9.1, -5.9], "RPBE": [-14.4, -9.8, -6.5], "range": [2.0, 1.6, 1.4], "range_without_RPBE": [2.0, 1.6, 1.4]}}}, "in_rev-vdW-DF2": {"apart": {"CH3CH*": "C to 2 Si", "CH3*": "C to 1 Si", "CH*": "C to 1 Ni and 3 Si"}, "along_the_path": {"before": {"eV_against_the_top_on_the_structures_mesh": -1.41, "parting_C1–C3_Å": 1.52, "bonded": "C to 1 Ni and 1 Si"}, "top": {"eV_against_the_top_on_the_structures_mesh": 0.0, "parting_C1–C3_Å": 2.08, "bonded": "C to 1 Ni and 2 Si; C to 1 Ni"}, "after": {"eV_against_the_top_on_the_structures_mesh": -0.61, "parting_C1–C3_Å": 3.02, "bonded": "C to 1 Ni and 2 Si; C to 1 Ni"}}, "at_the_top": {"bonds_to_the_slab_Å": {"C1–Si(s)": [1.95, 1.96], "C1–Ni(s)": [1.98], "C3–Ni(s)": [2.15]}, "own_bonds_Å": {"C1–H2": 1.1, "C3–H4": 1.09, "C3–H5": 1.09, "C3–H6": 1.1}, "bader_charge_e": -1.31, "bader_charges_e": {"C1": -1.31, "H2": 0.07, "C3": -0.16, "H4": 0.02, "H5": 0.03, "H6": 0.04}, "work_function_eV": {"clean": 4.92, "with_it": 4.55}, "d_band_centre_of_the_bonded_atoms_when_clean_eV": -2.02, "largest_move_of_a_slab_atom_Å": 0.33, "wavenumbers_cm-1": "434i 140 237 295 341 516 522 713 814 820 990 1156 1398 1402 2947 3009 3034 3076", "structure_Å": "C1 0.00 0.00 0.55; H2 0.69 0.04 1.40; C3 -1.43 0.06 2.05; H4 -1.01 0.95 2.53; H5 -1.06 -0.87 2.48; H6 -2.53 0.08 2.15; Si(s) 0.16 1.62 -0.54; Si(s) -0.16 -1.74 -0.31; Ni(s) -1.88 0.12 -0.05"}}, "run_times": ["a search for a fragment's poses with the learned potential PET-MAD (96 atoms): 250 s on 16 vCPUs (AMD EPYC).", "a search for a step's saddles with the learned potential PET-MAD (96 atoms): 1,313 s on 16 vCPUs (AMD EPYC).", "rev-vdW-DF2 search for a saddle and its ends in our DFT code, with the learned potential PET-MAD choosing the steps, 2 runs (96 atoms): 472 to 827 s each on 16 vCPUs (AMD EPYC).", "rev-vdW-DF2 relaxation of a slab in our DFT code (90 atoms): 40 s on 16 vCPUs (AMD EPYC).", "rev-vdW-DF2 single point on a slab in our DFT code, with a search for lower electronic states, 3 runs (90 to 96 atoms): 27 to 443 s each on 16 vCPUs (AMD EPYC).", "r²SCAN+rVV10 single point on a slab in our DFT code, with a search for lower electronic states, 2 runs (90 to 96 atoms): 126 to 193 s each on 16 vCPUs (AMD EPYC).", "optB88-vdW single point on a slab in our DFT code, with a search for lower electronic states, 2 runs (90 to 96 atoms): 44 to 51 s each on 16 vCPUs (AMD EPYC).", "RPBE single point on a slab in our DFT code, with a search for lower electronic states, 2 runs (90 to 96 atoms): 29 to 52 s each on 16 vCPUs (AMD EPYC).", "searches for saddles and their ends with a learned potential, and not DFT (96 atoms): 23 s on one shared H100.", "rev-vdW-DF2 force constants of an adsorbate by finite differences in our DFT code (96 atoms): 600 s on 16 vCPUs (AMD EPYC)."]}